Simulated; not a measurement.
{"formula": "TlBa2NpO6", "space_group": "C2/m", "property": "Bader charges", "method": {"name": "r²SCAN, with Bader's analysis of the density", "program": "our DFT code", "known_error": "In our tests on over 100 crystals, our DFT code's and VASP's mean charges of an element differed by 0.01 e in the median, and by about 0.3 e at most, in perchlorates, where our DFT code's match a calculation with all the electrons."}, "notes": ["A Bader charge is not an oxidation state: in a salt it's usually smaller, and in an alloy it also counts how the atoms share the space.", "Our own script averages the atoms' charges, and gives any maximum of the density on a bond between two like atoms of a non-metal or metalloid to those atoms.", "The values leave out spin–orbit coupling.", "The remaining notes are on the crystal's structure and ground state.", "Where empty 5f levels set the gap, that in r²SCAN can be far narrower than a hybrid functional's, and we haven't tested it against measurement.", "With spin–orbit coupling a gap in r²SCAN is usually too narrow, so it needn't be nearer the real one than the gap without."], "structure": {"cell": {"a": 10.899, "b": 6.211, "c": 6.478, "beta": 123.06}, "sites": [["Tl", "2a", 0, 0, 0], ["Ba", "4i", 0.2474, 0, 0.7302], ["Np", "2d", 0, 0.5, 0.5], ["O", "4i", 0.3016, 0, 0.1839], ["O", "8j", 0.0723, 0.2748, 0.3653]], "relaxed_in": "r²SCAN", "starting_structure": "a calculated one from the Alexandria database"}, "values": {"mean_charges_e": {"Tl": 0.76, "Ba": 1.62, "Np": 2.86, "O": -1.14}, "mean_basin_volumes_Å3": {"Tl": 26.3, "Ba": 25.6, "Np": 13.1, "O": 15.5}}, "ground_state": {"method": "r²SCAN", "program": "our DFT code", "energy_above_hull_meV_per_atom": 84, "magnetic_order": "none"}, "run_times": {"this_property": ["Our DFT code, r²SCAN single point with Bader charges (10 atoms, 200 k-points): 38 s on 4 vCPUs (Intel Xeon)."]}}